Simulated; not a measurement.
{"film": "amorphous Ga–Zn oxide (Ga:Zn = 2:1)", "defect": "an oxygen vacancy", "method": "Plane-wave PAW DFT in VASP 6.6.1, with the potentials In_d, Ga_d_GW, Zn, O and H, at 450 eV, in a periodic amorphous cell of about 72 metal atoms, made self-consistent at the one k-point (¼, ¼, ¼). Each run begins with a rough one in PBEsol, which in a charged cell gives a BRMIX warning, as it starts from neutral atoms. Every run is a single point at a structure that r²SCAN relaxed in our DFT code, in a cell that a learned potential had quenched. A defect's structure is a minimum from a search about one site. It needn't be the lowest there, nor its charge the stable one. The cell has one defect for about 100 O, and a uniform background cancels any charge. Its O are matched to the perfect film's by the least movement, which also names any vacant site, and a distance from the defect is from the nearest of that site and its H. r²SCAN and LAK are meta-GGAs, and HSE06 is a screened hybrid. A quadrupole coupling, as NMR sees it, is C_Q = eQV_zz/h, where V_zz is the largest principal value in size of the electric field gradient at the nucleus, with the atoms at rest and no spin. η is that tensor's asymmetry, from 0 to 1, and near 1 the sign of C_Q means little. Q is 2.85783 for ²H, −25.58 for ¹⁷O, 772 for ¹¹⁵In, 107 for ⁷¹Ga and 122 for ⁶⁷Zn, in mb (Pyykkö, Mol. Phys. 116, 1328, 2018), the last good to 8%. The cores are frozen, so their polarisation is left out. The atoms described are any H, any hydroxyl's O, the nearest metal to any H on metal and, where electrons are trapped, the nearby metal or pair of metals whose spheres gain most s electrons in r²SCAN. Beside an H, those must also match the metals that hold the electrons in our DFT code. If that leaves no O or no metal, the most changed one is added, which is that within 4 Å whose 1s level the defect moves most, up or down. In, Ga and Zn count as bonded to O within 2.65, 2.35 and 2.5 Å, and to H within 2.45, 2.2 and 2.25, and H to O within 1.3.", "film's_making": "The film is modelled by 8 cubic, periodic and stoichiometric cells of 168 atoms, with no surface and no hydrogen of their own. A learned potential cooled each from a melt, at 10 K/ps from 1,900 to 700 K, at no pressure. r²SCAN relaxed the cells to zero pressure, though a cube keeps a shear stress of about 1 GPa, and aged them: it put a vacancy (neutral, and +2) or a proton at each O, or a hydride beside each metal atom, relaxed, undid that and relaxed again, and kept any form that was over 0.04 eV lower with no O–O or metal–metal bond. A wider search can still find lower ones. A sputtered or ALD film isn't made so, and its structure may differ.", "known_errors": "Against PySCF's r²SCAN with all electrons in 11 small molecules, the gradients at In, Ga and Zn were on average 10 to 12% too small with the usual potentials, and 2 to 4% with semicore ones, which free the next s and p shells. With either they were about 4% too small at O, and 3% too large at H. In four cells of amorphous InGaZnO₄, semicore potentials raised In's by 10%, Ga's by 9% and Zn's by 4%. No value here is corrected for that. In five defects' cells with the usual potentials, a cutoff of 600 eV or four k-points moved an element's in r²SCAN by under 1% on average. No larger cell was tried, and no second code has repeated a film.", "lab_check": "Against seven measured couplings of Zn, Ga and O in crystalline oxides and hydroxides, r²SCAN's median miss was 20%, which misses our bar of 15%, LAK's 20% and HSE06's 18%. r²SCAN's were 20 to 26% too small at three Ga, 43% at the one Zn, and up to 17% too large at three O. With semicore potentials, which we tried afterwards, its median miss was 18%. We found none at In or H, or in a film.", "series": "Quadrupole couplings: oxygen vacancies in amorphous Ga–Zn oxide (Ga:Zn = 2:1)", "cell": {"name": "cell 7, site 140", "atoms_with_no_defect": "Ga48 Zn24 O96", "side_Å": 12.9, "film's_density_g/cm³": 5.08}, "charge": "0", "metals_about_the_vacant_site_in_the_perfect_film": "Ga3", "atoms_within_4_Å_of_the_defect_or_described_below,_by_their_numbers_in_this_cell,_xyz_in_Å": "the vacant site: 0.00 0.00 0.00; Ga 45: 0.71 0.72 -0.94; Ga 14: -1.43 -0.56 -0.07; O 147: -0.57 -0.97 2.30; O 101: 2.54 0.46 -0.23; Ga 18: 1.21 -0.65 2.45; O 141: -1.54 -2.40 -0.05; O 99: 0.66 2.59 -1.17; O 105: -2.63 0.18 1.29; O 78: 1.20 0.12 -2.73; O 76: -2.50 -0.50 -1.84; O 94: 1.51 1.18 2.50; O 137: 2.20 -1.81 1.43; Ga 17: 3.17 -1.31 -0.01; Ga 40: -1.79 0.25 3.12; Ga 25: 1.50 -1.71 -2.94; Zn 62: 0.15 2.63 2.81; Ga 32: -2.31 1.00 -2.94; O 72: -2.59 2.43 -1.76; O 127: 2.93 -2.07 -1.72", "about_this_form": ["The film doesn't go back once this defect is undone, so its changes include a lasting rearrangement."], "nuclei": [{"nucleus": "¹⁷O of atom 76", "is": "the most changed O within 4 Å", "neighbours_(and_how_many_O_each_metal_has)": "Ga at 1.87 Å (4 O), Ga at 1.87 Å (4 O), Ga at 2.07 Å (3 O)", "from_the_defect_Å": 3.14, "in_the_perfect_film": "Ga at 1.90 Å (4 O), Ga at 1.91 Å (4 O), Ga at 1.92 Å (4 O)", "moved_from_there_Å": 0.04, "in_the_perfect_film_in_r²SCAN": {"C_Q_MHz": 6.31, "η": 0.11}, "C_Q_MHz": {"r²SCAN": 6.0, "LAK": 5.58, "HSE06": 6.2}, "η": {"r²SCAN": 0.41, "LAK": 0.42, "HSE06": 0.41}}, {"nucleus": "⁷¹Ga of atom 45", "is": "a metal with a share of the trapped electrons", "neighbours": "O at 1.89, 1.95 and 1.98 Å; nearest metal Ga at 2.64 Å", "from_the_defect_Å": 1.38, "in_the_perfect_film": "O at 1.82, 1.85, 1.86 and 1.87 Å; nearest metal Ga at 2.94 Å", "moved_from_there_Å": 0.51, "s_electrons_gained_in_r²SCAN": 0.11, "in_the_perfect_film_in_r²SCAN": {"C_Q_MHz": -14.5, "η": 0.68}, "C_Q_MHz": {"r²SCAN": -22.3, "LAK": -23.7, "HSE06": -23.3}, "η": {"r²SCAN": 0.71, "LAK": 0.68, "HSE06": 0.69}}, {"nucleus": "⁷¹Ga of atom 14", "is": "a metal with a share of the trapped electrons", "neighbours": "O at 1.84, 1.95 and 2.07 Å; nearest metal Ga at 2.64 Å", "from_the_defect_Å": 1.54, "in_the_perfect_film": "O at 1.82, 1.86, 1.88 and 1.92 Å; nearest metal Ga at 3.15 Å", "moved_from_there_Å": 0.34, "s_electrons_gained_in_r²SCAN": 0.06, "in_the_perfect_film_in_r²SCAN": {"C_Q_MHz": -14.9, "η": 0.28}, "C_Q_MHz": {"r²SCAN": 23.6, "LAK": 24.8, "HSE06": 24.5}, "η": {"r²SCAN": 0.95, "LAK": 0.94, "HSE06": 0.96}}], "other_atoms_within_4_Å": {"columns": "the atom (and its neighbours), its distance from the defect in Å, C_Q in MHz in the perfect film in r²SCAN, the same here in r²SCAN, LAK and HSE06, and η here in r²SCAN", "rows": ["O 147 (Ga2Zn, was Ga2Zn2) 2.56 3.59 3.31 3.24 3.38 0.57", "O 101 (Ga3) 2.59 6.06 6.55 6.17 6.74 0.51", "Ga 18 (4 O) 2.81 -9.9 16.9 17.0 17.6 0.51", "O 141 (GaZn2) 2.85 -3.68 -3.75 -3.51 -3.93 0.98", "O 99 (Ga2Zn) 2.92 6.73 5.75 5.37 5.96 0.48", "O 105 (Ga3) 2.93 5.88 5.59 5.22 5.83 0.78", "O 78 (Ga3) 2.99 6.59 6.56 6.13 6.76 0.31", "O 94 (Ga2Zn) 3.15 5.57 6.06 5.75 6.18 0.29", "O 137 (Ga2Zn) 3.19 5.52 -5.17 -4.90 -5.37 0.96", "Ga 17 (4 O) 3.43 -21.6 -20.4 -20.4 -21.3 0.28", "Ga 40 (5 O) 3.61 -19.0 -15.3 -15.5 -16.0 0.73", "Ga 25 (4 O) 3.72 -10.7 14.4 14.3 15.2 0.58", "Zn 62 (4 O) 3.85 11.5 13.1 13.4 13.4 0.38", "Ga 32 (4 O) 3.87 15.2 15.4 15.5 16.1 0.18", "O 72 (Ga2Zn) 3.97 4.96 4.95 4.52 5.16 0.50", "O 127 (Ga3) 3.98 5.45 5.49 5.13 5.66 0.25"]}, "run_times": ["r²SCAN ground state, with core levels and field gradients, in VASP, 2 runs (167 to 168 atoms): 568 to 604 s each on 16 vCPUs (AMD EPYC).", "LAK ground state, with core levels and field gradients, in VASP (167 atoms): 657 s on 16 vCPUs (AMD EPYC).", "HSE06 ground state, with core levels and field gradients, in VASP (167 atoms): 2,892 s on 16 vCPUs (AMD EPYC)."]}